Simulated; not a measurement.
{"formula": "Rb2PaI5Cl", "space_group": "I4mm", "property": "electric field gradients and quadrupole couplings", "method": {"name": "r²SCAN+rVV10", "program": "dft", "known_error": "In our tests on 74 crystals, none a known magnet or with a U, 83 quadrupole couplings lay typically 10% from the measured ones, but small ones can be far off, and in four salts with nearly degenerate d orbitals Fe's Mössbauer splittings were mostly 1.6 to 3 times too large."}, "notes": ["The gradients are for atoms at rest. Vzz is the tensor's principal value of largest size. A coupling is the size of eQVzz/h, for the isotope's tabulated quadrupole moment Q (Stone, IAEA, INDC(NDS)-0833, 2021). A site's number counts its element's sites in the structure's order.", "Spin–orbit coupling is left out, which can move the gradients at and beside Pa and I. In our tests it moved some heavy elements' by next to nothing, and Bi's in Bi₂Se₃ by over half.", "The gradients are those of the magnetic state, whose order, uneven filling of the orbitals or slight distortion can give a site a gradient or an asymmetry that the structure's symmetry forbids. Where it makes a site's atoms differ, the largest is given. An NQR line leaves out the hyperfine field of that order, which would split it.", "The remaining notes are on the crystal's structure and ground state.", "Few compounds of Pa have been made, so a missing competing phase is likelier than usual.", "A partly filled 5f shell has several states in r²SCAN, and a calculation can end in one that is up to 0.1 eV per atom above the lowest, with another gap and another ranking of the magnetic orders.", "r²SCAN puts the filled 5f levels of protactinium too high and the empty ones too low, so the real gap may be much wider than r²SCAN's, as it was by 1.5 to 2 eV in our tests of three dioxides.", "With spin–orbit coupling a gap in r²SCAN+rVV10 is usually too narrow, so it needn't be nearer the real one than the gap without.", "r²SCAN+rVV10 can choose the wrong magnetic order, or give one to a crystal that really has none."], "caution": "The crystal's structure or ground state is in some doubt; see the notes after the results.", "structure": {"cell": {"a": 8.4, "c": 11.061}, "sites": [["Rb", "4b", 0, 0.5, 0], ["Pa", "2a", 0, 0, 0.243], ["I", "2a", 0, 0, 0.5135], ["I", "8c", 0.2552, 0.2552, 0.2534], ["Cl", "2a", 0, 0, 0.0084]], "relaxed_in": "r²SCAN+rVV10", "starting_structure": "a calculated one from the Alexandria database"}, "values": {"sites": {"Rb": {"Vzz_1e21_V_per_m2": 0.6, "asymmetry": 0.2, "isotope": "87Rb", "quadrupole_coupling_size_MHz": 1.92, "highest_NQR_line_MHz": 0.968}, "Pa": {"Vzz_1e21_V_per_m2": null}, "I1": {"Vzz_1e21_V_per_m2": 4.88, "asymmetry": 0.0, "isotope": "127I", "quadrupole_coupling_size_MHz": 81.1, "highest_NQR_line_MHz": 24.3}, "I2": {"Vzz_1e21_V_per_m2": 5.57, "asymmetry": 0.65, "isotope": "127I", "quadrupole_coupling_size_MHz": 92.6, "highest_NQR_line_MHz": 26.0}, "Cl": {"Vzz_1e21_V_per_m2": 0.69, "asymmetry": 0.0, "Vzz_axis": "along c (towards a neighbouring Pa)", "isotope": "35Cl", "quadrupole_coupling_size_MHz": 1.37, "highest_NQR_line_MHz": 0.686}}}, "ground_state": {"method": "r²SCAN+rVV10", "program": "dft", "energy_above_hull_meV_per_atom": 29, "magnetic_order": "antiferromagnetic"}, "notes_on_the_results": {"notes": ["In 10²¹ V/m², Vzz comes out as −18.2 (asymmetry 0.00) at Pa. That isn't given as a value, since the f shell may be partly filled, and this calculation can't be relied on for which of its orbitals are filled.", "By Löwdin's projections, Cl's p orbital along the axis of Vzz holds 1.75 electrons, and the two across it 1.82 each on average. These counts move charge from anions to cations, so they compare only between sites with like neighbours, and to about 0.03 electron. In our tests an imbalance of under 0.2 electron followed the gradient poorly.", "The remaining notes are on the crystal's structure and ground state.", "The ground state's moments on protactinium are the spins alone, without the orbital moments that spin–orbit coupling brings. The real moments on protactinium, and their order, may be quite different, or they may vanish.", "The spins lie 8.1 Å or more apart and hardly couple, so they would be paramagnetic at all but the lowest temperatures."]}, "run_times": {"this_property": ["r²SCAN+rVV10 single point with electric field gradients (18 atoms, 64 k-points, spin-polarised): 78 s on 16 vCPUs (Intel Xeon).", "r²SCAN+rVV10 single point (18 atoms, 64 k-points, spin-polarised): 87 s on 16 vCPUs (Intel Xeon).", "Together these used 44 vCPU-minutes."]}}